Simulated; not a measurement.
{"formula": "Mg2RhIn5", "space_group": "Cmcm", "property": "relaxed structure and formation energy", "method": {"name": "r²SCAN", "program": "dft", "known_error": "On alloys and other crystals with few anions or none in our tests, it missed measured formation enthalpies by 0.05 eV per atom and volumes by 1.5% on average. Its competing phases and elements may have used any of our builds. Put on one zero, their energies agreed within 0.13 meV per atom in nine of ten, but about one magnetic run in fifty ended in another state."}, "notes": ["A learned potential took the relaxation's first steps, and DFT finished it. No distortion of lower symmetry was looked for, except any that an order of spins or orbitals brings, so the crystal may be unstable against one.", "The hull is built from a list of measured and predicted phases of these elements, in the same method. Most of those were relaxed by a learned potential and then loosely by DFT, which in a few left the potential's cell as it was.", "In our tests the cohesive energies of 22 transition metals missed by 0.4 eV per atom on average, and a compound carries its elements' errors in proportion.", "The states at the Fermi level are averaged over about 0.1 eV.", "A label such as In1 counts that element's sites, in the structure's order.", "The formation energy is relative to hcp Mg, fcc Rh and tetragonal In.", "Our list of phases has no other structure of this formula, so none was compared."], "values": {"formation_energy_eV_per_atom": -0.224, "energy_above_hull_meV_per_atom": 47, "cohesive_energy_eV_per_atom": 2.83, "band_gap_eV": 0.0, "states_at_fermi_level_per_eV_per_atom": 0.35, "unenhanced_sommerfeld_coefficient_mJ_per_K2_per_mol_of_atoms": 0.83, "density_g_per_cm3": 6.84, "volume_Å3_per_atom": 22.01, "magnetic_order": "none", "dimensions_of_bonding": 3, "is_polar": false, "nearest_neighbours_Å": {"Mg–Rh": 2.71, "Rh–In": 2.75, "In–In": 3.06}, "neighbours": {"Mg": "2 Rh at 2.71 Å, 1 Mg at 2.98 Å and 9 In at 3.03 to 3.65 Å", "Rh": "4 Mg at 2.71 Å and 5 In (2 at 2.75, 1 at 2.83 and 2 at 2.86 Å)", "In1": "3 Rh (1 at 2.83 and 2 at 2.86 Å), 6 Mg (4 at 3.19 and 2 at 3.25 Å) and 4 In at 3.40 Å", "In2": "1 Rh at 2.75 Å, 3 Mg (1 at 3.03 and 2 at 3.04 Å) and 7 In at 3.09 to 3.40 Å", "In3": "8 In at 3.06 to 3.37 Å and 3 Mg (2 at 3.28 and 1 at 3.65 Å)"}, "lowest_mixture_of_other_formulas": [{"formula": "Mg3Rh2In7", "space_group": "C2/c", "share_of_atoms": 0.692, "formation_energy_eV_per_atom": -0.333, "structure_is_by_analogy": true}, {"formula": "Mg2In5", "space_group": "P4/mbm", "share_of_atoms": 0.269, "formation_energy_eV_per_atom": -0.096, "structure_is_by_analogy": true}, {"formula": "RhIn3", "space_group": "P4_2/mnm", "share_of_atoms": 0.038, "formation_energy_eV_per_atom": -0.392, "structure_is_from": "the Materials Project"}], "energy_above_that_mixture_meV_per_atom": 47}, "structure": {"cell": {"a": 4.144, "b": 9.602, "c": 17.698}, "sites": [["Mg", "8f", 0, 0.2487, 0.1658], ["Rh", "4c", 0, 0.8442, 0.25], ["In", "4c", 0, 0.5496, 0.25], ["In", "8f", 0, 0.0468, 0.6066], ["In", "8f", 0, 0.3505, 0.5328]], "relaxed_in": "r²SCAN", "before_relaxation": {"source": "a calculated one from the Alexandria database", "space_group": "Cmcm", "cell": {"a": 4.136, "b": 9.786, "c": 17.866}, "sites": [["Mg", "8f", 0, 0.2475, 0.1659], ["Rh", "4c", 0, 0.8418, 0.25], ["In", "4c", 0, 0.5483, 0.25], ["In", "8f", 0, 0.0475, 0.6069], ["In", "8f", 0, 0.3511, 0.5333]]}}, "notes_on_the_results": {"notes": ["The relaxed crystal is itself among the listed phases, one from Alexandria.", "No lower state came from starting with parallel or opposed spins."]}, "run_times": {"relaxation_and_ground_state": ["The learned potential PET-MAD, first guess at the structure, which DFT may not use (16 atoms): 21 s on 4 vCPUs (AMD EPYC).", "r²SCAN single point, 6 runs: from 19 s (16 atoms, 120 k-points, light settings) to 70 s (32 atoms, 60 k-points, spin-polarised, light settings) on 4 vCPUs, summing to 4.6 min.", "r²SCAN single point, 4 runs: from 9 s (16 atoms, 120 k-points, spin-polarised, light settings) to 25 s (32 atoms, 60 k-points, spin-polarised, light settings) on 16 vCPUs, summing to 80 s.", "r²SCAN relaxation (16 atoms, 160 k-points, 10 steps): 32 s on 16 vCPUs (AMD EPYC).", "r²SCAN relaxation (16 atoms, 320 k-points, 7 steps): 5 s on one H100 GPU.", "r²SCAN single point with band energies (16 atoms, 160 k-points, bands at 146 k-points): 27 s on 16 vCPUs (AMD EPYC).", "Together these used 57 vCPU-minutes and 5 s of an H100."]}}